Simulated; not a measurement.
{"material": "amorphous Si₀.₆Ti₀.₄O₂ on AlGaAs₂", "family": "amorphous insulators on silicon, germanium and other cubic channels", "design": {"channel": "AlGaAs2", "host": "Si", "guest": "Ti", "share": 0.4, "nitrogen": 0}, "what": "one periodic stack of amorphous Si₀.₆Ti₀.₄O₂ and AlGaAs₂(001), with two interfaces", "formula": "Al24Ga24Ti19As40O106Si28", "method": "A stack is periodic, with two abrupt interfaces on AlGaAs₂(001), and has no native oxide, interlayer, hydrogen or fixed charge. Both of the channel's faces end in Al and Ga. The insulator has just enough extra anions to take the electrons of the faces' cut bonds. The channel is an unstrained, ordered cell of eight atoms, and not a random alloy. The insulator was melted and quenched between the faces by the learned potential PET-MAD, with every mass set to 25 u, under restraints that keep the channel whole, its back bonds free of anions, the anions apart and the film unpolarised. Then r²SCAN relaxed it for up to about eight steps at one k-point, with the channel's inner planes held, and lined up the two sides by the potentials at their atoms. The insulator's edges are medians over 6 cells of the glass alone, which PET-MAD quenched and r²SCAN relaxed. They are from PBE0 with 1/ε∞ of exact exchange, in one snapshot of PET-MAD's zero-point and 300 K vibrations. The channel's edges are HSE06's at r²SCAN's lattice, with the valence edge raised as spin–orbit coupling raises r²SCAN's. The code is our DFT code, but for the channel's lattice and spin–orbit shift and the glass's ε∞, which are VASP's.", "check_against_measurements": {"summary": "This method failed its check, against internal photoemission from one group on 12 channels and photoemission from seven groups on silicon. Between channels, a change in the insulator's conduction edge over the channel's valence edge was 0.68 eV off (root mean square), where 0.5 was allowed and predicting no change gives 0.70. A change of insulator was 0.69 eV off for electrons, against 0.64, and 0.87 for holes, against 0.92. Without silica, both were about twice as far off as predicting no change. Against internal photoemission, the conduction edges of insulators other than silica lay 0.5 eV too low on silicon, on average, and 0.5 eV too high on germanium. Barriers for holes were 0.7 eV too high on average, and Al₂O₃'s and HfO₂'s on silicon 0.9 to 2.3 eV too high. Nine of the alloy channels weren't compared, SiGe among them. The channel's gap, which the barrier for electrons subtracts, is unchecked, as are the density, the permittivity and the bonds.", "properties": {}}, "caveats": ["The potential feels no long-range field, and it sets where the ions near the interface end up, and so the interface's dipole. Melting eight pairs again in r²SCAN moved their mean barriers by up to 0.7 eV, and the standard errors leave that out.", "A stack has a gap if r²SCAN gives it over 0.3 eV at its one k-point. The others are averaged in, and the mean is unsound if they are the majority.", "By our own rule, a cell is partly crystallised if its cations' strongest Bragg peak is over half a perfect crystal's. Glassy ones have 0.15 to 0.4 of it, and some lie between.", "The hybrid's gaps of these glasses can miss those of real films by about 2 eV either way. Silica's is 9.9 eV against a measured 8.9 (Afanas'ev and Stesmans, 2000)."], "this_stack": {"electron_barrier_ev": 0.765, "hole_barrier_ev": 4.565, "r2scan_gap_at_one_k_point_ev": 0.657}, "mean_of_all_stacks": {"electron_barrier_ev": null, "hole_barrier_ev": null, "percent_with_a_gap": 40.0}, "partly_crystallised": false, "strongest_bragg_peak_of_the_cations": 0.246, "mean_atom_of_the_channel_faces": {"bonds_to_insulator_anions": 1.812, "bonds_to_insulator_cations": 0.062, "bonds_along_the_face": 0.0, "share_with_under_four_bonds": 0.25}, "largest_force_left_ev_angstrom": 0.647, "quench_ps": 13.8, "structure_from_learned_potential": {"lattice_angstrom": [[11.347, 0.0, 0.0], [0.0, 11.347, 0.0], [0.0, 0.0, 34.058]], "sites_fractional": [["Al", 0.031, 0.0416, 0.4198], ["Ga", 0.2449, 0.2327, 0.4034], ["Al", 0.0442, 0.5172, 0.4202], ["Ga", 0.2259, 0.7226, 0.399], ["Al", 0.5072, 0.9899, 0.4167], ["Ga", 0.6843, 0.2385, 0.411], ["Al", 0.4983, 0.4427, 0.4274], ["Ga", 0.7427, 0.7059, 0.4164], ["As", 0.1254, 0.3789, 0.3719], ["As", 0.379, 0.1015, 0.3698], ["As", 0.1156, 0.8865, 0.3738], ["As", 0.3883, 0.61, 0.3765], ["As", 0.6093, 0.3866, 0.3671], ["As", 0.8654, 0.1335, 0.3807], ["As", 0.6308, 0.8585, 0.378], ["As", 0.8882, 0.6108, 0.3765], ["Al", 0.9931, 0.2504, 0.335], ["Ga", 0.2444, 0.9932, 0.3304], ["Al", 0.9972, 0.7505, 0.3337], ["Ga", 0.2544, 0.5024, 0.3326], ["Al", 0.4934, 0.2435, 0.3311], ["Ga", 0.7535, 0.999, 0.3362], ["Al", 0.4971, 0.7441, 0.3341], ["Ga", 0.754, 0.5015, 0.3321], ["As", 0.1246, 0.125, 0.2915], ["As", 0.3754, 0.375, 0.2915], ["As", 0.1246, 0.625, 0.2915], ["As", 0.3754, 0.875, 0.2915], ["As", 0.6246, 0.125, 0.2915], ["As", 0.8754, 0.375, 0.2915], ["As", 0.6246, 0.625, 0.2915], ["As", 0.8754, 0.875, 0.2915], ["Al", 0.0, 0.0, 0.2499], ["Ga", 0.25, 0.25, 0.2499], ["Al", 0.0, 0.5, 0.2499], ["Ga", 0.25, 0.75, 0.2499], ["Al", 0.5, 0.0, 0.2499], ["Ga", 0.75, 0.25, 0.2499], ["Al", 0.5, 0.5, 0.2499], ["Ga", 0.75, 0.75, 0.2499], ["As", 0.1246, 0.375, 0.2082], ["As", 0.3754, 0.125, 0.2082], ["As", 0.1246, 0.875, 0.2082], ["As", 0.3754, 0.625, 0.2082], ["As", 0.6246, 0.375, 0.2082], ["As", 0.8754, 0.125, 0.2082], ["As", 0.6246, 0.875, 0.2082], ["As", 0.8754, 0.625, 0.2082], ["Al", 0.0, 0.25, 0.1666], ["Ga", 0.25, 0.0, 0.1666], ["Al", 0.0, 0.75, 0.1666], ["Ga", 0.25, 0.5, 0.1666], ["Al", 0.5, 0.25, 0.1666], ["Ga", 0.75, 0.0, 0.1666], ["Al", 0.5, 0.75, 0.1666], ["Ga", 0.75, 0.5, 0.1666], ["As", 0.1246, 0.125, 0.1249], ["As", 0.3754, 0.375, 0.1249], ["As", 0.1246, 0.625, 0.1249], ["As", 0.3754, 0.875, 0.1249], ["As", 0.6246, 0.125, 0.1249], ["As", 0.8754, 0.375, 0.1249], ["As", 0.6246, 0.625, 0.1249], ["As", 0.8754, 0.875, 0.1249], ["Al", 0.0022, 0.9996, 0.0816], ["Ga", 0.2488, 0.2519, 0.0812], ["Al", 0.0053, 0.4968, 0.0829], ["Ga", 0.253, 0.7507, 0.0807], ["Al", 0.4942, 0.006, 0.0846], ["Ga", 0.7549, 0.2449, 0.0834], ["Al", 0.5019, 0.5026, 0.0821], ["Ga", 0.747, 0.7519, 0.0824], ["As", 0.1245, 0.372, 0.0381], ["As", 0.3826, 0.1346, 0.0395], ["As", 0.1252, 0.8766, 0.0378], ["As", 0.39, 0.6338, 0.0389], ["As", 0.6275, 0.3706, 0.0425], ["As", 0.881, 0.1264, 0.0407], ["As", 0.6153, 0.8813, 0.046], ["As", 0.8859, 0.6307, 0.0419], ["Al", 0.9811, 0.2605, 0.993], ["Ga", 0.2775, 0.9876, 0.0011], ["Al", 0.034, 0.7194, 0.9952], ["Ga", 0.2401, 0.5231, 0.0037], ["Al", 0.5391, 0.2281, 0.9959], ["Ga", 0.7288, 0.017, 0.0051], ["Al", 0.4929, 0.7866, 0.9951], ["Ga", 0.7974, 0.4594, 0.0125], ["O", 0.815, 0.3522, 0.6117], ["O", 0.7814, 0.9136, 0.9677], ["O", 0.4927, 0.5548, 0.8057], ["O", 0.697, 0.9004, 0.8353], ["O", 0.1358, 0.1444, 0.4286], ["Ti", 0.8596, 0.9073, 0.8231], ["Ti", 0.3254, 0.8967, 0.9171], ["O", 0.3428, 0.9472, 0.5401], ["O", 0.555, 0.2029, 0.6251], ["Si", 0.6041, 0.9135, 0.6806], ["O", 0.6909, 0.2781, 0.5578], ["O", 0.8828, 0.3699, 0.9807], ["O", 0.4428, 0.3387, 0.5763], ["Ti", 0.5651, 0.8919, 0.8663], ["O", 0.2443, 0.263, 0.935], ["O", 0.4599, 0.9145, 0.459], ["Si", 0.5117, 0.43, 0.7845], ["O", 0.17, 0.2223, 0.5604], ["Ti", 0.9025, 0.5073, 0.7691], ["O", 0.7326, 0.3799, 0.6933], ["O", 0.7469, 0.8286, 0.5621], ["O", 0.3837, 0.8849, 0.9748], ["O", 0.3328, 0.813, 0.604], ["O", 0.1606, 0.9539, 0.5923], ["O", 0.1332, 0.1237, 0.8848], ["O", 0.8157, 0.9598, 0.7764], ["O", 0.4099, 0.2571, 0.8815], ["Ti", 0.9547, 0.3908, 0.6382], ["Ti", 0.4419, 0.0023, 0.5023], ["Ti", 0.7907, 0.4977, 0.8645], ["Ti", 0.3659, 0.762, 0.6528], ["O", 0.6104, 0.5007, 0.6052], ["Si", 0.0463, 0.7366, 0.7808], ["O", 0.4032, 0.491, 0.8899], ["O", 0.7883, 0.1674, 0.6601], ["Si", 0.1346, 0.1021, 0.7627], ["Si", 0.0652, 0.1059, 0.8441], ["O", 0.6052, 0.3421, 0.8055], ["O", 0.96, 0.5506, 0.6404], ["O", 0.5483, 0.1675, 0.5139], ["O", 0.3795, 0.1496, 0.8079], ["O", 0.7419, 0.3434, 0.867], ["O", 0.4181, 0.6136, 0.6405], ["O", 0.9209, 0.7747, 0.7998], ["O", 0.5992, 0.715, 0.5132], ["Si", 0.909, 0.6479, 0.6098], ["O", 0.6051, 0.3331, 0.4513], ["O", 0.423, 0.3488, 0.4986], ["O", 0.9908, 0.7592, 0.8761], ["Ti", 0.5333, 0.3345, 0.5329], ["O", 0.4965, 0.8287, 0.6685], ["O", 0.6169, 0.5676, 0.6779], ["O", 0.0137, 0.7124, 0.5859], ["O", 0.1032, 0.354, 0.6078], ["O", 0.6099, 0.1486, 0.848], ["O", 0.9052, 0.3425, 0.759], ["O", 0.3111, 0.23, 0.6265], ["O", 0.6942, 0.1757, 0.733], ["O", 0.154, 0.6398, 0.9828], ["Si", 0.0669, 0.988, 0.6265], ["O", 0.1886, 0.6299, 0.8802], ["O", 0.3021, 0.4891, 0.9533], ["O", 0.1466, 0.0558, 0.8079], ["O", 0.0977, 0.13, 0.6318], ["Si", 0.892, 0.9302, 0.4941], ["Si", 0.2574, 0.8736, 0.5694], ["O", 0.0224, 0.629, 0.5151], ["O", 0.0752, 0.9213, 0.6682], ["Si", 0.1803, 0.2205, 0.6091], ["O", 0.8304, 0.5735, 0.5772], ["Si", 0.6896, 0.2587, 0.8328], ["Ti", 0.3742, 0.3558, 0.9255], ["O", 0.2, 0.8614, 0.8857], ["O", 0.5664, 0.0049, 0.7677], ["Ti", 0.3149, 0.5974, 0.912], ["Si", 0.5255, 0.523, 0.6446], ["Si", 0.6727, 0.4953, 0.7144], ["O", 0.504, 0.5552, 0.4624], ["O", 0.8343, 0.7473, 0.6316], ["O", 0.8825, 0.5654, 0.9017], ["O", 0.677, 0.5952, 0.8487], ["O", 0.4551, 0.1939, 0.7372], ["Si", 0.578, 0.6585, 0.8214], ["Si", 0.1075, 0.3522, 0.5569], ["Ti", 0.6969, 0.1067, 0.5346], ["Si", 0.7, 0.8287, 0.9424], ["O", 0.4836, 0.3158, 0.9589], ["O", 0.0315, 0.5997, 0.7661], ["Si", 0.9074, 0.7047, 0.9113], ["Ti", 0.6728, 0.8832, 0.769], ["O", 0.3844, 0.3256, 0.4247], ["Ti", 0.8109, 0.2505, 0.7059], ["Si", 0.6785, 0.8306, 0.5208], ["O", 0.7766, 0.845, 0.4853], ["Si", 0.4422, 0.2898, 0.6211], ["O", 0.1871, 0.7791, 0.542], ["O", 0.9644, 0.959, 0.4556], ["O", 0.6371, 0.4832, 0.5239], ["O", 0.5509, 0.0411, 0.6919], ["O", 0.1724, 0.4472, 0.5284], ["Ti", 0.4496, 0.1372, 0.8549], ["O", 0.1409, 0.7564, 0.8163], ["Si", 0.1307, 0.7511, 0.8645], ["O", 0.8287, 0.0533, 0.5105], ["Ti", 0.7127, 0.2035, 0.6157], ["O", 0.0462, 0.1725, 0.9575], ["Ti", 0.7276, 0.4552, 0.5741], ["O", 0.4627, 0.3955, 0.652], ["O", 0.5778, 0.1218, 0.4311], ["O", 0.5642, 0.455, 0.7411], ["O", 0.7781, 0.7656, 0.9079], ["Si", 0.358, 0.2318, 0.7701], ["O", 0.6298, 0.119, 0.9818], ["O", 0.6286, 0.7325, 0.7844], ["O", 0.9592, 0.7374, 0.9526], ["O", 0.3625, 0.114, 0.4745], ["O", 0.3789, 0.7492, 0.917], ["O", 0.609, 0.9064, 0.9147], ["O", 0.9934, 0.1414, 0.7578], ["O", 0.9359, 0.9711, 0.6099], ["O", 0.9617, 0.3169, 0.6814], ["Ti", 0.4645, 0.2316, 0.4615], ["Si", 0.6151, 0.5901, 0.4889], ["Ti", 0.797, 0.8892, 0.6092], ["O", 0.6056, 0.9577, 0.5222], ["O", 0.1307, 0.6371, 0.4285], ["O", 0.6789, 0.8588, 0.7163], ["O", 0.0763, 0.8075, 0.7405], ["O", 0.3837, 0.3687, 0.7799], ["O", 0.9767, 0.393, 0.5406], ["Si", 0.0423, 0.4901, 0.5087], ["O", 0.017, 0.2347, 0.827], ["O", 0.4206, 0.9826, 0.8771], ["O", 0.7793, 0.5568, 0.7384], ["Si", 0.0488, 0.7464, 0.541], ["O", 0.2355, 0.0298, 0.9465], ["O", 0.5094, 0.7518, 0.8497], ["Si", 0.9276, 0.2313, 0.7897], ["O", 0.7317, 0.0706, 0.5847], ["O", 0.9548, 0.0154, 0.8471], ["Si", 0.5672, 0.1069, 0.7339], ["O", 0.1764, 0.0065, 0.7304], ["O", 0.7248, 0.611, 0.4589], ["O", 0.8761, 0.4981, 0.8197], ["O", 0.9749, 0.8584, 0.5248], ["Si", 0.161, 0.1494, 0.9315], ["O", 0.6835, 0.9305, 0.642], ["O", 0.0111, 0.4532, 0.4651], ["O", 0.2227, 0.214, 0.7557], ["O", 0.6101, 0.7416, 0.9654], ["O", 0.2565, 0.8064, 0.6903], ["Si", 0.1475, 0.8831, 0.708], ["O", 0.798, 0.2034, 0.8071]]}, "structure_after_r2scan": {"lattice_angstrom": [[11.347, 0.0, 0.0], [0.0, 11.347, 0.0], [0.0, 0.0, 34.058]], "sites_fractional": [["Al", 0.0227, 0.037, 0.4202], ["Ga", 0.2296, 0.234, 0.4042], ["Al", 0.0339, 0.524, 0.4213], ["Ga", 0.2242, 0.7233, 0.4018], ["Al", 0.508, 0.0021, 0.4184], ["Ga", 0.6937, 0.2216, 0.4071], ["Al", 0.4791, 0.4603, 0.4328], ["Ga", 0.7331, 0.7144, 0.4172], ["As", 0.1174, 0.3839, 0.373], ["As", 0.3746, 0.1092, 0.3724], ["As", 0.1152, 0.8852, 0.3754], ["As", 0.3863, 0.613, 0.3781], ["As", 0.6088, 0.3875, 0.3756], ["As", 0.8671, 0.127, 0.3779], ["As", 0.6258, 0.8656, 0.379], ["As", 0.88, 0.6171, 0.3781], ["Al", 0.9934, 0.2513, 0.3339], ["Ga", 0.2448, 0.9936, 0.3315], ["Al", 0.9963, 0.7502, 0.3341], ["Ga", 0.2532, 0.5024, 0.3334], ["Al", 0.4944, 0.248, 0.333], ["Ga", 0.7503, 0.996, 0.3343], ["Al", 0.4967, 0.7451, 0.3344], ["Ga", 0.7495, 0.4987, 0.3339], ["As", 0.1246, 0.125, 0.2915], ["As", 0.3754, 0.375, 0.2915], ["As", 0.1246, 0.625, 0.2915], ["As", 0.3754, 0.875, 0.2915], ["As", 0.6246, 0.125, 0.2915], ["As", 0.8754, 0.375, 0.2915], ["As", 0.6246, 0.625, 0.2915], ["As", 0.8754, 0.875, 0.2915], ["Al", 0.0, 0.0, 0.2499], ["Ga", 0.25, 0.25, 0.2499], ["Al", 0.0, 0.5, 0.2499], ["Ga", 0.25, 0.75, 0.2499], ["Al", 0.5, 0.0, 0.2499], ["Ga", 0.75, 0.25, 0.2499], ["Al", 0.5, 0.5, 0.2499], ["Ga", 0.75, 0.75, 0.2499], ["As", 0.1246, 0.375, 0.2082], ["As", 0.3754, 0.125, 0.2082], ["As", 0.1246, 0.875, 0.2082], ["As", 0.3754, 0.625, 0.2082], ["As", 0.6246, 0.375, 0.2082], ["As", 0.8754, 0.125, 0.2082], ["As", 0.6246, 0.875, 0.2082], ["As", 0.8754, 0.625, 0.2082], ["Al", 0.0, 0.25, 0.1666], ["Ga", 0.25, 0.0, 0.1666], ["Al", 0.0, 0.75, 0.1666], ["Ga", 0.25, 0.5, 0.1666], ["Al", 0.5, 0.25, 0.1666], ["Ga", 0.75, 0.0, 0.1666], ["Al", 0.5, 0.75, 0.1666], ["Ga", 0.75, 0.5, 0.1666], ["As", 0.1246, 0.125, 0.1249], ["As", 0.3754, 0.375, 0.1249], ["As", 0.1246, 0.625, 0.1249], ["As", 0.3754, 0.875, 0.1249], ["As", 0.6246, 0.125, 0.1249], ["As", 0.8754, 0.375, 0.1249], ["As", 0.6246, 0.625, 0.1249], ["As", 0.8754, 0.875, 0.1249], ["Al", 0.0014, 0.998, 0.0809], ["Ga", 0.2493, 0.2503, 0.083], ["Al", 0.9987, 0.502, 0.0838], ["Ga", 0.2531, 0.748, 0.0807], ["Al", 0.4929, 0.0057, 0.0839], ["Ga", 0.7568, 0.2435, 0.0832], ["Al", 0.5012, 0.5029, 0.0819], ["Ga", 0.7467, 0.7531, 0.0822], ["As", 0.1169, 0.3703, 0.0434], ["As", 0.3768, 0.1344, 0.0392], ["As", 0.1225, 0.8688, 0.037], ["As", 0.3854, 0.6293, 0.0367], ["As", 0.6281, 0.3711, 0.0431], ["As", 0.8819, 0.1256, 0.0389], ["As", 0.6115, 0.8782, 0.0452], ["As", 0.885, 0.6341, 0.0392], ["Al", 0.9895, 0.2671, 0.9944], ["Ga", 0.2707, 0.9846, 0.0014], ["Al", 0.0373, 0.7144, 0.9913], ["Ga", 0.2318, 0.5078, 0.0062], ["Al", 0.533, 0.2327, 0.9974], ["Ga", 0.7237, 0.0187, 0.0053], ["Al", 0.4836, 0.7889, 0.9938], ["Ga", 0.7963, 0.4597, 0.0124], ["O", 0.7865, 0.3748, 0.6136], ["O", 0.7772, 0.9113, 0.9689], ["O", 0.4696, 0.5556, 0.8202], ["O", 0.6893, 0.8925, 0.835], ["O", 0.1248, 0.1423, 0.4298], ["Ti", 0.8453, 0.8843, 0.8202], ["Ti", 0.3015, 0.8887, 0.9166], ["O", 0.3297, 0.9549, 0.5412], ["O", 0.5362, 0.2236, 0.626], ["Si", 0.5796, 0.9316, 0.6815], ["O", 0.6751, 0.288, 0.5578], ["O", 0.8842, 0.3693, 0.9818], ["O", 0.4522, 0.3735, 0.5757], ["Ti", 0.5575, 0.9214, 0.8666], ["O", 0.2808, 0.2101, 0.9148], ["O", 0.4645, 0.927, 0.4611], ["Si", 0.4841, 0.4349, 0.7953], ["O", 0.1447, 0.2413, 0.5605], ["Ti", 0.8832, 0.4996, 0.7703], ["O", 0.6857, 0.3871, 0.6998], ["O", 0.7292, 0.8443, 0.5673], ["O", 0.3796, 0.8907, 0.9745], ["O", 0.2988, 0.81, 0.6021], ["O", 0.1446, 0.9688, 0.5916], ["O", 0.0924, 0.1077, 0.8873], ["O", 0.794, 0.9352, 0.7728], ["O", 0.4456, 0.3085, 0.8804], ["Ti", 0.9279, 0.4099, 0.6398], ["Ti", 0.4311, 0.0131, 0.5039], ["Ti", 0.7745, 0.4915, 0.8659], ["Ti", 0.3495, 0.7842, 0.651], ["O", 0.5966, 0.5386, 0.6123], ["Si", 0.0331, 0.7194, 0.7765], ["O", 0.366, 0.5105, 0.9027], ["O", 0.7688, 0.1913, 0.6611], ["Si", 0.1107, 0.103, 0.7664], ["Si", 0.0333, 0.0967, 0.8453], ["O", 0.5753, 0.3352, 0.8116], ["O", 0.937, 0.5682, 0.6413], ["O", 0.5297, 0.1717, 0.5159], ["O", 0.3447, 0.1639, 0.8215], ["O", 0.7193, 0.3372, 0.8702], ["O", 0.3975, 0.6336, 0.647], ["O", 0.9049, 0.7528, 0.7939], ["O", 0.5823, 0.7321, 0.5174], ["Si", 0.8871, 0.6676, 0.6109], ["O", 0.564, 0.3542, 0.4676], ["O", 0.3799, 0.3335, 0.5048], ["O", 0.9657, 0.7626, 0.8702], ["Ti", 0.5188, 0.3478, 0.5255], ["O", 0.481, 0.8667, 0.655], ["O", 0.5842, 0.5827, 0.6877], ["O", 0.9936, 0.7289, 0.5868], ["O", 0.0775, 0.3687, 0.6092], ["O", 0.5762, 0.1351, 0.8545], ["O", 0.8683, 0.3321, 0.7621], ["O", 0.2973, 0.2583, 0.6217], ["O", 0.6728, 0.177, 0.7366], ["O", 0.1579, 0.6298, 0.9777], ["Si", 0.0561, 0.0029, 0.6272], ["O", 0.1471, 0.6258, 0.8839], ["O", 0.2465, 0.4392, 0.9563], ["O", 0.1233, 0.0527, 0.8108], ["O", 0.0923, 0.144, 0.6335], ["Si", 0.8715, 0.9468, 0.4952], ["Si", 0.2356, 0.8837, 0.5676], ["O", 0.9912, 0.6457, 0.5156], ["O", 0.0683, 0.9312, 0.6681], ["Si", 0.1633, 0.24, 0.6087], ["O", 0.8062, 0.5935, 0.5788], ["Si", 0.6576, 0.2483, 0.8384], ["Ti", 0.3656, 0.3598, 0.9265], ["O", 0.1839, 0.8565, 0.8801], ["O", 0.551, 0.0065, 0.7741], ["Ti", 0.2495, 0.592, 0.9243], ["Si", 0.5061, 0.5439, 0.6501], ["Si", 0.639, 0.5051, 0.7229], ["O", 0.4786, 0.572, 0.4688], ["O", 0.8182, 0.7681, 0.6346], ["O", 0.872, 0.5626, 0.9008], ["O", 0.6679, 0.6002, 0.8524], ["O", 0.4348, 0.1962, 0.7501], ["Si", 0.5576, 0.6652, 0.8301], ["Si", 0.0806, 0.3703, 0.5579], ["Ti", 0.6789, 0.1238, 0.5362], ["Si", 0.6927, 0.8356, 0.9414], ["O", 0.4709, 0.3264, 0.9629], ["O", 0.0187, 0.5816, 0.7624], ["Si", 0.8975, 0.7036, 0.9088], ["Ti", 0.6447, 0.8746, 0.77], ["O", 0.3656, 0.3429, 0.4273], ["Ti", 0.7779, 0.2649, 0.7084], ["Si", 0.6632, 0.8462, 0.5255], ["O", 0.7567, 0.8601, 0.4888], ["Si", 0.4297, 0.3179, 0.6182], ["O", 0.1613, 0.795, 0.5395], ["O", 0.9452, 0.9654, 0.4565], ["O", 0.6206, 0.5046, 0.5267], ["O", 0.5206, 0.0511, 0.6984], ["O", 0.1445, 0.4693, 0.5309], ["Ti", 0.4145, 0.1615, 0.8691], ["O", 0.1238, 0.7383, 0.8135], ["Si", 0.1094, 0.7462, 0.8615], ["O", 0.812, 0.0712, 0.5116], ["Ti", 0.6918, 0.2212, 0.6155], ["O", 0.0763, 0.198, 0.9593], ["Ti", 0.6981, 0.4801, 0.5773], ["O", 0.4437, 0.4153, 0.6526], ["O", 0.5743, 0.1375, 0.4337], ["O", 0.5363, 0.4726, 0.7528], ["O", 0.7682, 0.7615, 0.9095], ["Si", 0.3323, 0.237, 0.7807], ["O", 0.624, 0.1235, 0.9831], ["O", 0.5972, 0.7286, 0.7894], ["O", 0.9691, 0.7356, 0.9472], ["O", 0.3463, 0.1159, 0.4753], ["O", 0.3267, 0.7357, 0.9253], ["O", 0.6188, 0.9283, 0.9129], ["O", 0.9683, 0.1366, 0.7615], ["O", 0.9219, 0.9919, 0.6129], ["O", 0.9247, 0.3514, 0.6857], ["Ti", 0.4376, 0.242, 0.4615], ["Si", 0.5954, 0.61, 0.492], ["Ti", 0.7811, 0.9126, 0.6135], ["O", 0.5907, 0.9717, 0.5275], ["O", 0.1295, 0.6358, 0.431], ["O", 0.624, 0.8506, 0.7175], ["O", 0.0676, 0.7967, 0.7376], ["O", 0.3552, 0.3759, 0.7889], ["O", 0.9498, 0.4082, 0.5414], ["Si", 0.0146, 0.5067, 0.5095], ["O", 0.9813, 0.2261, 0.8303], ["O", 0.4031, 0.9876, 0.8853], ["O", 0.7556, 0.5577, 0.7443], ["Si", 0.0231, 0.7622, 0.5414], ["O", 0.2105, 0.0106, 0.9467], ["O", 0.5031, 0.7709, 0.8578], ["Si", 0.8919, 0.2203, 0.7928], ["O", 0.7116, 0.0838, 0.5873], ["O", 0.9261, 0.0025, 0.8437], ["Si", 0.545, 0.1106, 0.7411], ["O", 0.1527, 0.0081, 0.7341], ["O", 0.701, 0.6255, 0.4603], ["O", 0.863, 0.4899, 0.8214], ["O", 0.9512, 0.8778, 0.5276], ["Si", 0.1616, 0.1375, 0.9279], ["O", 0.6875, 0.9614, 0.6525], ["O", 0.9893, 0.4651, 0.466], ["O", 0.2009, 0.2148, 0.7626], ["O", 0.5949, 0.752, 0.9614], ["O", 0.2544, 0.827, 0.6924], ["Si", 0.1347, 0.8886, 0.7086], ["O", 0.7629, 0.1913, 0.8112]]}, "definitions": "The barrier for holes is the channel's valence edge less the insulator's, and that for electrons is the insulator's conduction edge less the channel's. By our own rule, the glass's valence edge passes over one filled level for every 20 anions, which in oxides usually puts it 0.2 to 0.7 eV under the highest, and with nitrogen can put it further. Its conduction edge passes over up to as many empty levels that are spread over fewer than ten atoms.", "notes_on_the_results": {"why_null": "Most of this design's stacks have no gap, so charge can cross their interfaces and pin the line-up. The mean barriers are left null, as are those of each stack with no gap."}, "run_times": ["r²SCAN and HSE06 on the channel's crystal in our DFT code (8 atoms): 41 s on 16 vCPUs (AMD EPYC).", "melt, quench and vibrations of the glass with PET-MAD, 6 runs (111 atoms): 844 to 1,694 s each on 4 vCPUs (AMD EPYC, Intel Xeon).", "r²SCAN relaxation of the glass in our DFT code, 6 runs (111 atoms): 128 to 650 s each on 16 vCPUs (AMD EPYC).", "levels of the glass in our DFT code, once with HSE06 and twice with dielectric-dependent PBE0, 6 runs (111 atoms): 292 to 588 s each on 16 vCPUs (AMD EPYC, Intel Xeon).", "melt and quench of the insulator on the channel with PET-MAD, 10 runs (241 atoms): 1,156 to 1,489 s each on 16 vCPUs (AMD EPYC).", "r²SCAN relaxation of the stack in our DFT code, 10 runs (241 atoms): 225 to 850 s each on 16 vCPUs (Intel Xeon)."]}